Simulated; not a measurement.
{"formula": "NiTeO4", "space_group": "Imma", "property": "refractive index and optical absorption", "method": {"name": "r²SCAN+U by independent particles, moved to HSE06's gap, without excitons, local fields, phonons or spin–orbit coupling", "program": "dft", "known_error": "We have no test on magnets, and in our tests on 54 other crystals with direct gaps over 1.2 eV, it missed the refractive index measured below the gap by 3% on average."}, "notes": ["In a magnet one shift for all transitions is crude, and those within an ion's own shell, which colour many such crystals, are missing. If p, d or f levels of Te form a band edge, spin–orbit coupling mixes them, which can brighten a weak or forbidden transition, though not one that parity forbids, and can shrink the spread between polarisations.", "The onsets share the error of HSE06's gap. In our tests on 44 magnetic insulators of 3d metals, HSE06 missed the measured gap, mostly an edge of absorption, by 0.7 eV on average, and was usually too wide.", "The remaining notes are on the crystal's structure and ground state.", "In our tests on oxides of divalent Mn or Ni, the gap in r²SCAN with a U was mostly too narrow, by up to 1.8 eV.", "r²SCAN+U can choose the wrong magnetic order, or give one to a crystal that really has none."], "caution": "The crystal's structure or ground state is in some doubt; see the notes after the results.", "structure": {"cell": {"a": 6.013, "b": 6.079, "c": 8.602}, "sites": [["Ni", "4c", 0.25, 0.25, 0.25], ["Te", "4a", 0, 0, 0], ["O", "8h", 0, 0.0224, 0.2174], ["O", "8i", 0.2192, 0.25, 0.0024]], "relaxed_in": "r²SCAN+U (U = 2.4 eV on Ni)", "starting_structure": "a calculated one from the Alexandria database"}, "values": {"refractive_index_at_long_wavelengths": 1.91, "electronic_permittivity": 3.65, "refractive_index_at_589_nm": 1.96, "refractive_index_at_589_nm_by_polarisation": {"along a": 1.88, "along b": 1.98, "along c": 2.0}, "birefringence_at_long_wavelengths": 0.101, "birefringence_at_589_nm": 0.111, "abbe_number": 28, "onset_of_direct_absorption_at_1_per_μm_eV": 3.82, "onset_above_band_gap_eV": 1.0, "onset_of_direct_absorption_at_10_per_μm_eV": 4.65, "direct_absorption_at_589_nm_per_μm": 0, "efficiency_of_an_ideal_solar_cell_0.5_μm_thick_by_direct_absorption_percent": 0.9}, "ground_state": {"method": "r²SCAN+U", "program": "dft", "energy_above_hull_meV_per_atom": 169, "magnetic_order": "antiferromagnetic"}, "notes_on_the_results": {"notes": ["Every transition is moved up by 1.06 eV, which makes the least direct gap 2.82 eV, as in HSE06. That is also its band gap.", "The transition across r²SCAN+U's least direct gap is forbidden or nearly so: its Kane energy 2|p|²/m is under 0.01 eV. The first transition at that point whose mean Kane energy is 1 eV or more lies 1.66 eV higher.", "Direct absorption that is under 1 per μm, but can still matter in a thick piece, begins at the least direct gap of 2.82 eV.", "Some polarisation reaches 1 per μm at 3.61 eV, and at 4.13 eV all of them do, a spread of 0.52 eV. By axis, it is first reached at 4.09 eV along a, 3.61 eV along b and 4.13 eV along c.", "Up to 10 eV, the mean ε₂, smoothed by 0.1 eV, has peaks of 2.4 at 5.4 eV and 2.3 at 6.2 eV.", "Sunlight (AM1.5G) offers 2.9 mA/cm² above the band gap of 2.82 eV, of which a film 500 nm thick on a mirror, with no reflection at its front, absorbs 0.4. With only the radiative loss of a perfect absorber with that gap, a film's efficiency would be 0.9%.", "The remaining notes are on the crystal's structure and ground state.", "The crystal lies 169 meV per atom above another structure of this formula, one from the Materials Project in space group P2_1/c."]}, "run_times": {"this_property": ["HSE06 single point with band energies (24 atoms, 24 k-points, bands at 3 k-points, spin-polarised): 53 s on 16 vCPUs (AMD EPYC).", "r²SCAN+U single point with independent-particle optics (24 atoms, 108 k-points, 205 bands, k·p interpolation between the k-points, spin-polarised): 71 s on 16 vCPUs (AMD EPYC).", "r²SCAN+U single point with independent-particle optics (24 atoms, 108 k-points, 1 k-point for the optics, 54 empty bands, spin-polarised): 60 s on 16 vCPUs (AMD EPYC).", "Together these used 49 vCPU-minutes."]}}